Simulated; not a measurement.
{"formula": "(H3O)2HfF6", "space_group": "C2/c", "property": "electric field gradients and quadrupole couplings", "method": {"name": "r²SCAN+rVV10", "program": "dft", "known_error": "In our tests on 74 crystals, 83 quadrupole couplings of various elements lay typically 10% from the measured ones, and within 25% four times in five, though small ones can be far off."}, "notes": ["The gradients are for atoms at rest. Vzz is the tensor's principal value of largest size. A coupling is the size of eQVzz/h, for the isotope's tabulated quadrupole moment Q (Stone, IAEA, INDC(NDS)-0833, 2021). A site's number counts its element's sites in the structure's order.", "Spin–orbit coupling is left out, which can move the gradients at and beside Hf. In our tests it moved some heavy elements' by next to nothing, and Bi's in Bi₂Se₃ by over half.", "Our tests had no ²H. Where water or a CH₃, NH₃ or NH₄ group turns, a measured coupling is an average, and can be far smaller.", "The remaining notes are on the crystal's structure and ground state.", "The gap in r²SCAN+rVV10 is typically 20 to 30% too narrow, by our tests."], "structure": {"cell": {"a": 6.882, "b": 12.464, "c": 6.616, "beta": 109.41}, "sites": [["Hf", "4e", 0, 0.0497, 0.25], ["O", "8f", 0.0689, 0.323, 0.0014], ["H", "8f", 0.0847, 0.3194, 0.5726], ["H", "8f", 0.1159, 0.2692, 0.121], ["H", "8f", 0.116, 0.3983, 0.0559], ["F", "8f", 0.0072, 0.091, 0.5563], ["F", "8f", 0.1873, 0.1895, 0.3047], ["F", "8f", 0.2028, 0.5008, 0.1411]], "relaxed_in": "r²SCAN+rVV10", "starting_structure": "a guess, made by putting other elements into another crystal's structure, and relaxing or resizing it with learned potentials"}, "values": {"sites": {"Hf": {"Vzz_1e21_V_per_m2": -15.0, "asymmetry": 0.06, "isotope": "177Hf", "quadrupole_coupling_size_MHz": 1223, "highest_NQR_line_MHz": 262}, "O": {"Vzz_1e21_V_per_m2": -13.6, "asymmetry": 0.07, "Vzz_axis": "at 73° to the line to its nearest atom, an H", "isotope": "17O", "quadrupole_coupling_size_MHz": 8.44, "highest_NQR_line_MHz": 2.53}, "H1": {"Vzz_1e21_V_per_m2": 2.45, "asymmetry": 0.15, "isotope": "2H", "quadrupole_coupling_size_MHz": 0.17, "highest_NQR_line_MHz": 0.133}, "H2": {"Vzz_1e21_V_per_m2": 2.51, "asymmetry": 0.17, "isotope": "2H", "quadrupole_coupling_size_MHz": 0.173, "highest_NQR_line_MHz": 0.137}, "H3": {"Vzz_1e21_V_per_m2": 2.15, "asymmetry": 0.16, "isotope": "2H", "quadrupole_coupling_size_MHz": 0.149, "highest_NQR_line_MHz": 0.118}, "F1": {"Vzz_1e21_V_per_m2": 5.78, "asymmetry": 0.56}, "F2": {"Vzz_1e21_V_per_m2": -6.04, "asymmetry": 0.66}, "F3": {"Vzz_1e21_V_per_m2": 6.44, "asymmetry": 0.28}}}, "ground_state": {"method": "r²SCAN+rVV10", "program": "dft", "energy_above_hull_meV_per_atom": 0, "magnetic_order": "none"}, "notes_on_the_results": {"notes": ["Among the atoms of O, Vzz lies along 2 different directions.", "By Löwdin's projections, O's p orbital along the axis of Vzz holds 1.92 electrons, and the two across it 1.53 each on average. These counts move charge from anions to cations, so they compare only between sites with like neighbours, and to about 0.03 electron. In our tests such counts followed large changes of a gradient, but not always those of about 10%."]}, "run_times": {"this_property": ["r²SCAN+rVV10 single point with electric field gradients (30 atoms, 135 k-points): 13 s on 16 vCPUs (Intel Xeon).", "r²SCAN+rVV10 single point (30 atoms, 135 k-points): 24 s on 16 vCPUs (Intel Xeon).", "Together these used 9.9 vCPU-minutes."]}}